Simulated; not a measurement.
{"formula": "CdSe", "space_group": "F-43m", "property": "the elastic constants, and the bulk, shear and Young's moduli", "method": {"name": "small strains, starting from the crystal as relaxed in LAK", "program": "VASP 6.6.1", "run_in": "LAK", "as_run": ["VASP strained the relaxed crystal, in LAK."], "in_general": "The cell is strained slightly along each independent direction, its atoms are relaxed, and the elastic constants are read from the stresses, in the ground state's own method and magnetic order. The moduli are Hill's means for a dense polycrystal at 0 K. They say how a perfect crystal gives at first, and nothing of when it yields or breaks. Our DFT code, VASP or ABINIT gives the forces and stresses, and our own scripts fit the constants to them. Outside our DFT code they also relax the atoms, and they correct VASP's stress for its cutoff."}, "notes": ["VASP strained the relaxed crystal, in LAK."], "structure": {"cell": {"a": 6.229}, "sites": [["Cd", "4a", 0, 0, 0], ["Se", "4c", 0.25, 0.25, 0.25]], "relaxed_in": "LAK", "starting_structure": "a calculated one from the Materials Project"}, "values": {"bulk_modulus_in_GPa": 49, "shear_modulus_in_GPa": 15, "Young's_modulus_in_GPa": 41}, "notes_on_the_results": {"notes": ["Elastic constants in GPa (atoms relaxed under strains of about 1%): C₁₁ = 61.2, C₁₂ = 43.1, C₄₄ = 20.9.", "A polycrystal, by Hill's mean: bulk modulus 49.1 GPa, shear modulus 14.9 GPa, Young's modulus 40.7 GPa, Poisson's ratio 0.36."]}, "run_times": {"this_calculation": ["The learned potential PET-OMat, finite-difference Hessian to precondition DFT's relaxation, 2 runs (2 atoms): 10 s each on 4 vCPUs (Intel Xeon).", "VASP, LAK relaxation in a fixed cell for the elastic constants, 2 runs (2 atoms, 7×7×7 k-mesh): 77 s (2 steps) and 1.7 min (3 steps) on 4 vCPUs (AMD EPYC).", "Together these used 13 vCPU-minutes."]}}